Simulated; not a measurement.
{"formula": "SrCr(PO4)2", "space_group": "C2/m", "property": "Bader charges", "method": {"name": "r²SCAN+U (U = 1 eV on Cr), with Bader's analysis of the density", "program": "our DFT code", "known_error": "In our tests on over 100 crystals, our DFT code's and VASP's mean charges of an element differed by 0.01 e in the median, and by about 0.3 e at most, in perchlorates, where our DFT code's match a calculation with all the electrons."}, "notes": ["Sites are numbered by element in the order of the structure's list, and are given only where an element's atoms differ by 0.05 e or more.", "A Bader charge is not an oxidation state: in a salt it's usually smaller, and in an alloy it also counts how the atoms share the space.", "Our own script averages the atoms' charges, and gives any maximum of the density on a bond between two like atoms of a non-metal or metalloid to those atoms.", "The remaining notes are on the crystal's structure and ground state.", "r²SCAN+U can choose the wrong magnetic order, or give one to a crystal that really has none."], "caution": "The crystal's structure or ground state is in some doubt; see the notes after the results.", "values": {"mean_charges_e": {"Sr": 1.73, "Cr": 2.18, "P": 3.88, "O": -1.46}, "charges_of_unlike_sites_e": {"O1": -1.35, "O2": -1.56, "O3": -1.46}, "mean_basin_volumes_Å3": {"Sr": 17.5, "Cr": 6.7, "P": 2.8, "O": 14.8}}, "structure": {"cell": {"a": 7.847, "b": 5.166, "c": 7.358, "beta": 94.75}, "sites": [["Sr", "2a", 0, 0, 0], ["Cr", "2c", 0, 0, 0.5], ["P", "4i", 0.3713, 0, 0.7123], ["O", "4i", 0.2327, 0, 0.5494], ["O", "4i", 0.3074, 0, 0.9], ["O", "8j", 0.0192, 0.2544, 0.3086]], "relaxed_in": "r²SCAN+U (U = 1 eV on Cr)", "starting_structure": "a calculated one from the Open Quantum Materials Database"}, "ground_state": {"method": "r²SCAN+U", "program": "our DFT code", "energy_above_hull_meV_per_atom": 11, "magnetic_order": "ferromagnetic", "kind_of_order_is_decided_in_this_method": false}, "notes_on_the_results": {"notes": ["The remaining notes are on the crystal's structure and ground state.", "The magnetic order is undecided, since the lowest states are too close to rank with confidence.", "The gap depends on the order: in r²SCAN+U and on the same k-points, another state, with opposed spins and no net moment, has a gap that is 0.37 eV wider.", "In our tests on oxides of tetravalent or pentavalent Cr, so narrow a gap in r²SCAN with a U was typically a quarter of HSE06's. So it may be several times too narrow, though the only one that we could set against measurement was too wide."]}, "run_times": {"this_property": ["Our DFT code, r²SCAN+U single point with Bader charges (12 atoms, 288 k-points, spin-polarised): 20 s on 16 vCPUs (AMD EPYC)."]}}